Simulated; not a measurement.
{"formula": "Rb2KMnF6", "space_group": "I4/m", "property": "magnetocrystalline anisotropy and orbital moments", "method": {"name": "r²SCAN with spin–orbit coupling, in the projected form, by second variation", "program": "dft", "known_error": "Our tests hardly cover such a crystal, and so don't give its error. r²SCAN has no unique form for spins that can tilt. On 60 random magnets with small cells, in the DFT code but with older PAW data and coarser k-meshes, the spin–orbit part in its multicollinear form, which we trust less, differed from the projected form's by a median of 21%, and had the other sign for 6. In the projected form, second variation came within 10% of self-consistent runs for 56 of the 58 of those that had both."}, "notes": ["These values belong to the calculated collinear order, which may well not be the real one, and another order would have others.", "The anisotropy field is 2K/M, the magnetic hardness is √(K/μ₀M²), and the bound on the energy product is for a coercivity as large as that field.", "None of the insulators with first-row d³ or high-spin d⁵ ions that we set against measurement had a measured anisotropy over 0.3 meV per magnetic atom. Where the calculated one was larger, PBE and r²SCAN have differed by as much as a factor of two or three.", "The anisotropy is for 0 K, and includes the dipolar energy. We haven't tested the orbital moments against measurements.", "An element's sites are numbered as they come in the structure.", "The remaining notes are on the crystal's structure and ground state.", "In our tests on five chlorides and bromides, the gap in r²SCAN with a U was up to 1.5 eV too narrow. We have tested no fluoride, whose gap may be several eV too narrow.", "r²SCAN+U can choose the wrong magnetic order, or give one to a crystal that really has none."], "caution": "Some of these results are doubtful; see the notes after them.", "values": {"anisotropy_constant_MJ_per_m3": 0.67, "anisotropy_energy_meV_per_magnetic_atom": 0.73, "easy_axis": "c", "direction_is_clear_of_the_known_error": null, "anisotropy_field_T": 6.3, "magnetic_hardness_parameter": 3.41, "bound_on_the_energy_product_kJ_per_m3": 14, "spin_magnetisation_T": 0.27, "orbital_moments_μB": {"spins along c": {"Mn": -0.026}, "spins along a": {"Mn": -0.004}}}, "structure": {"cell": {"a": 6.094, "c": 9.303}, "sites": [["Rb", "4d", 0, 0.5, 0.25], ["K", "2a", 0, 0, 0], ["Mn", "2b", 0, 0, 0.5], ["F", "4e", 0, 0, 0.2734], ["F", "8h", 0.2371, 0.3421, 0]], "relaxed_in": "r²SCAN+U (U = 1.7 eV on Mn)", "starting_structure": "a calculated one from the Open Quantum Materials Database"}, "ground_state": {"method": "r²SCAN+U", "program": "dft", "energy_above_hull_meV_per_atom": 0, "magnetic_order": "ferromagnetic", "kind_of_order_is_decided_in_this_method": false}, "notes_on_the_results": {"notes": ["These values may be far off, even in sign, since it is an insulator whose Mn has 4 of one spin's d orbitals, and none of the other's, over 80% full.", "Spin–orbit coupling is added to the collinear state by second variation. In r²SCAN the spin moments within atomic spheres are Mn 3.27, F1 0.07 μB. This calculation leaves out the U, so its moments and gap differ from the ground state's. Without spin–orbit coupling, and on a rough k-mesh, the gap is about 1.3 eV.", "The easy axis comes out as c. Spins at right angles to it, along a, cost 0.73 meV per magnetic atom more, so K = 0.67 MJ/m³.", "In meV per magnetic atom, the energy along a less that along c is made of +0.73 from spin–orbit coupling in second variation and +0.00 from the dipolar fields between the atoms (without a sample's shape). Half the change in each element's spin–orbit energy is Rb +0.00, K +0.00, Mn +0.79, F −0.06. That splits what two elements cause together equally between them, and would add up to the first part if second order were exact.", "Orbital moments are means over a site's atoms, projected on orthogonalised (Löwdin) atomic orbitals, in second variation, and positive where parallel to the atom's spin.", "The dipolar part is summed over the spin density of the run without spin–orbit coupling. It leaves out each atom's field on itself, taking an atom to be all the points that lie nearest to it. With touching spheres as the atoms, it would be +0.02 meV per magnetic atom, in place of +0.00.", "In its projected form, r²SCAN sees the spin density only along the direction that is being tested, so a tilt of the spins away from that direction has no exchange field.", "The finest k-mesh has 512 points, with a smearing of 0.05 eV. The directions are compared by their free energies at that smearing. The PAW data and the cutoff, of 627 eV, are the defaults of the DFT code.", "The remaining notes are on the crystal's structure and ground state.", "The magnetic order is undecided, since the lowest states are too close to rank with confidence.", "The gap depends on the order: in r²SCAN+U and on the same k-points, another state, with opposed spins and no net moment, has a gap that is 0.11 eV wider."]}, "run_times": {"this_property": ["r²SCAN single point (10 atoms, 4×4×4 k-mesh, spin-polarised): 12 s on 4 vCPUs (Intel Xeon).", "NumPy and SciPy, dipolar sum over the spin density: 9 s on 4 vCPUs (Intel Xeon).", "r²SCAN single point with force-theorem magnetic anisotropy, continued from the converged state (10 atoms, 4×4×4 k-mesh, 8×8×8 k-mesh for the non-self-consistent bands, spin-polarised): 78 s on 4 vCPUs (Intel Xeon).", "Together these used 6.6 vCPU-minutes."]}}